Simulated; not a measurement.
{"fragment": "Ti(CH3CH(CH2)O)(CH3CH(CH3)O)3", "formula": "TiC12H27O4", "face": "C54-TiSi₂(131)", "about": "Part of a network of reactions for the thermal atomic layer deposition of TiSi2 on itself. The slab was cut from the crystal at rev-vdW-DF2's lattice (a = 4.805, b = 8.267, c = 8.541 Å), and is 7.5 Å thick, with its lowest 50% of atoms held and Si and Ti outermost. In rev-vdW-DF2 its surface energy is 10% above that of the lowest face that was tried, (111), at chemical potentials midway between those of the film's equilibria with its two neighbouring solids. In rev-vdW-DF2's tests of this slab with Cl, CO and an adatom, a finer k-mesh than the energies' moved an energy of adsorption by up to 0.01 eV (0.8%), a wider cell (where the site was the same) by 0.008 eV (0.5%), and more held layers by 0.01 eV (0.7%), where the percentages are of those energies' mean size. By rev-vdW-DF2's static energies this ending would take up more Si even at the film's Si-poor limit, so a lone fragment here binds to a face that would probably be partly covered. The film is taken to be this form of the crystal, though it may grow in another, or be amorphous.", "method": "Plane-wave PAW DFT. rev-vdW-DF2 made the structures and vibrations, from starts that learned potentials proposed, and r²SCAN+rVV10, optB88-vdW and RPBE are single points on those structures. optB88-vdW is close kin to rev-vdW-DF2, so their agreement shows little, and RPBE has no dispersion, so it binds large fragments too weakly. A star marks what is adsorbed. Each fragment is alone in its cell on a clean face, where a film that grows is crowded and rough. Energies are electronic, with no zero-point energy unless they say so. The slab is Ti40Si80, with its lowest 60 atoms held, in a cell of 1.84 nm² by 27.5 Å, with a dipole correction. Its k-mesh is 2×2 shifted for structures and 3×3 for energies, which are extrapolated from a Gaussian smearing of 0.2 eV. Each energy had a search for lower electronic states. rev-vdW-DF2's also tested for a magnet, and the other methods have spin only where it found one. Free molecules and solids were relaxed in rev-vdW-DF2 too, in cells and meshes of their own, and each method has one cutoff for them and the slab. Atoms count as bonded within 1.22 times the sum of their covalent radii plus 0.1 Å, and hollows of different stacking aren't told apart. Wavenumbers are with the slab held still, so by the reduced mass the stretch of a bond to one of its atoms is too low, by up to about half where that atom is much the lighter.", "search": "The learned potential PET-MAD relaxed 112 starts, which were made by docking it at random sites. It then tried 96 changes to the lowest. Another learned potential relaxed 144 more starts. DFT relaxed 4 of the proposed structures.", "known_errors": ["Against 9 binding energies of H, O and small molecules on Ru, Rh and Ir, derived from measurements, the mean absolute error was 0.33 eV (29% of the mean size) in rev-vdW-DF2, 0.49 (43%) in r²SCAN+rVV10, 0.33 (29%) in optB88-vdW and 0.29 (25%) in RPBE. In rev-vdW-DF2, all of them were too strong. RPBE's error is mostly that of NH₃ and two alkanes, which it binds too weakly or not at all. In rev-vdW-DF2, 7 differences between them of over 0.2 eV (0.61 on average) were 25% off, and 100% had the right sign. So rev-vdW-DF2 missed our pass mark (0.2 eV and 25%, with differences under 50% off and 85% right in sign). Trends between faces are barely tested. No measured case had a halogen, a precursor or a large ligand, or was on Mo or a compound.", "In all 26 whole reactions that were checked against tabulated enthalpies (of metal halides, carbonyls and RuO₄), all four methods put the way from the gaseous precursor to the film too far uphill, by a mean 1.6 to 1.9 eV a molecule (47% to 57% of the mean size). Their spread doesn't show this error, and how it's shared among the steps is unknown.", "A random 75 early fragments were searched again, about three times as hard and from another seed. In rev-vdW-DF2 that found a state over 0.1 eV lower (3% of a mean formation energy) in 6 of them, by at most 0.8 eV. The larger ones among them had had about 50 to 65 starts on PET-MAD, where later ones have 112."], "first_starts_that_became_something_else_on_PET-MAD": {"Ti(CH3CH(CH2)O)(CH3CH(CH3)O)2* + CH3CH(CH3)O*": 20, "TiO(CH3CH(CH3)O)3* + CH3CHCH2*": 5, "Ti(CH3CH(CH3)O)3* + CH3CH(CH2)O*": 4, "Ti(CH3CH(CH3)OCH2CH(CH3)O)(CH3CH(CH3)O)2*": 1, "others": 2}, "formation_energy_eV": {"reaction": "Ti(solid) + 12 CH4(g) + 4 H2O(g) → Ti(CH3CH(CH2)O)(CH3CH(CH3)O)3* + 14.5 H2(g)", "rev-vdW-DF2": 0.91, "r²SCAN+rVV10": 1.47, "optB88-vdW": 0.29, "RPBE": 6.39, "range": "6.10 eV, 269% of their mean size (1.18 eV without RPBE)", "signs": "agree"}, "in_rev-vdW-DF2": {"bonded": "Ti to 3 Si and 2 Ti; C to 1 Si and 1 Ti; H to 1 Ti; O to 1 Si; O to 1 Ti (×2)", "bonds_to_the_slab_Å": {"Ti1–Si(s)": [2.79, 2.86, 2.92], "Ti1–Ti(s)": [3.06, 3.13], "C2–Si(s)": [1.98], "C2–Ti(s)": [2.58], "H3–Ti(s)": [2.05], "O11–Si(s)": [1.77], "O22–Ti(s)": [2.02], "O44–Ti(s)": [1.98]}, "own_bonds_Å": {"C2–C5": 1.52, "C5–C7": 1.52, "Ti1–O11": 2.03, "C5–O11": 1.45, "C12–C16": 1.52, "C16–C18": 1.52, "Ti1–O22": 1.98, "C16–O22": 1.46, "C23–C27": 1.53, "C27–C29": 1.53, "Ti1–O33": 1.85, "C27–O33": 1.41, "C34–C38": 1.52, "C38–C40": 1.52, "Ti1–O44": 2.03, "C38–O44": 1.46}, "bader_charge_e": -1.46, "bader_charges_e": {"Ti1": 1.87, "C2": -0.63, "C5": 0.47, "C7": 0.02, "O11": -1.33, "C12": 0.02, "C16": 0.46, "C18": 0.0, "O22": -1.14, "C23": 0.02, "C27": 0.55, "C29": 0.03, "O33": -1.1, "C34": 0.01, "C38": 0.45, "C40": 0.02, "O44": -1.15}, "work_function_eV": {"clean": 4.37, "with_it": 3.46}, "d_band_centre_of_the_bonded_atoms_when_clean_eV": 1.04, "largest_move_of_a_slab_atom_Å": 0.28, "poses_and_their_eV_above_it_on_the_structures_mesh": [["Ti to 3 Si and 2 Ti; C to 1 Si and 1 Ti; H to 1 Ti; O to 1 Si; O to 1 Ti (×2)", 0.0], ["Ti to 3 Si and 2 Ti; C to 1 Si and 1 Ti; H to 1 Ti; O to 1 Si; O to 1 Ti (×2)", 0.02], ["Ti to 2 Si and 3 Ti; C to 1 Si; O to 1 Ti (×3)", 0.19]], "structure_Å": "Ti1 0.00 0.00 1.84; C2 -3.89 1.98 1.64; H3 -3.80 3.09 1.37; H4 -4.82 1.98 2.23; C5 -2.70 1.65 2.52; H6 -2.95 0.80 3.17; C7 -2.20 2.84 3.34; H8 -1.97 3.69 2.67; H9 -2.98 3.16 4.05; H10 -1.30 2.58 3.90; O11 -1.62 1.20 1.66; C12 3.04 1.26 3.55; H13 3.46 1.57 4.51; H14 3.79 1.45 2.76; H15 2.84 0.18 3.59; C16 1.76 2.03 3.26; H17 1.00 1.78 4.02; C18 1.96 3.54 3.22; H19 2.75 3.82 2.50; H20 1.02 4.05 2.93; H21 2.26 3.90 4.21; O22 1.20 1.57 1.99; C23 -2.07 -1.33 5.00; H24 -2.65 -1.26 5.92; H25 -1.53 -2.30 5.00; H26 -2.76 -1.33 4.14; C27 -1.08 -0.17 4.89; H28 -1.66 0.77 5.00; C29 -0.04 -0.21 6.01; H30 -0.53 -0.14 6.99; H31 0.54 -1.14 5.98; H32 0.66 0.64 5.92; O33 -0.45 -0.17 3.63; C34 0.02 -3.91 3.19; H35 0.26 -4.61 2.37; H36 0.12 -4.44 4.14; H37 -1.03 -3.60 3.07; C38 0.95 -2.71 3.16; H39 0.71 -2.04 4.00; C40 2.41 -3.11 3.25; H41 2.68 -3.83 2.46; H42 2.60 -3.58 4.22; H43 3.08 -2.23 3.14; O44 0.70 -1.90 1.97; Si(s) 1.34 -0.16 -0.68; Si(s) -1.42 -1.00 -0.51; Si(s) -1.35 1.54 -0.06; Ti(s) 0.55 -2.44 0.07; Ti(s) 1.28 2.26 0.10; Ti(s) -3.44 3.10 -0.64; Si(s) -4.29 0.74 0.15"}, "run_times": ["a search for a fragment's poses with the learned potential PET-MAD (164 atoms): 2,394 s on 16 vCPUs (Intel Xeon).", "relaxations with a learned potential, and not DFT (164 atoms): 40 s on one shared H100.", "rev-vdW-DF2 relaxation of a slab, 5 runs (120 to 164 atoms): 102 to 1,066 s each on 16 vCPUs (AMD EPYC, Intel Xeon).", "rev-vdW-DF2 single point on a slab, with a search for lower electronic states, 3 runs (120 to 164 atoms): 76 to 760 s each on 16 vCPUs (AMD EPYC, Intel Xeon).", "r²SCAN+rVV10 single point on a slab, with a search for lower electronic states, 2 runs (120 to 164 atoms): 217 to 397 s each on 16 vCPUs (AMD EPYC).", "optB88-vdW single point on a slab, with a search for lower electronic states, 2 runs (120 to 164 atoms): 115 to 125 s each on 16 vCPUs (AMD EPYC).", "RPBE single point on a slab, with a search for lower electronic states, 2 runs (120 to 164 atoms): 82 to 221 s each on 16 vCPUs (AMD EPYC, Intel Xeon).", "rev-vdW-DF2 force constants of an adsorbate by finite differences in the DFT code, 8 runs (164 atoms): 1,355 to 4,678 s each on 16 vCPUs (AMD EPYC, Intel Xeon)."]}